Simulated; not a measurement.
{"about": "The threshold displacement energy is the least kinetic energy that one atom of a crystal has to be given for a defect to be left behind. It decides which ions and electrons damage the crystal in plasma etching, ion implantation and electron microscopy, and it depends strongly on the direction of the kick.", "case": "Si, bonded to 4 Ge, in SiGe (zinc blende structure), kicked in one direction (random direction 2, along [−1 0.15 0.55], 46° from pointing at a bonded neighbour)", "series": ["Displacing Si, bonded to 4 Ge, in SiGe (zinc blende structure), as the kick's direction (indexed in cubic axes) changes", "Displacing an atom A, bonded to 4 X, in crystals AX of the zinc blende structure, with the kick's direction fixed (random direction 2, along [−1 0.15 0.55], 46° from pointing at a bonded neighbour), as the crystal changes"], "method": "Born–Oppenheimer molecular dynamics in r²SCAN, in VASP (plane waves to 300 eV, the PAW files Si, Ge, one mean-value k-point, no spin, and Gaussian smearing of 0.1 eV), in a cell of 144 atoms at the lattice constants of r²SCAN. One atom of the relaxed crystal is given the kick, and our own velocity Verlet integrator moves the atoms on VASP's forces. Friction on the half of the atoms that lie farthest from the kick stands in for the rest of the crystal. A trajectory ends once every atom is back on a site of its own element, though not necessarily its first one, or once the damage has stopped changing. What is left is then relaxed, and counts as damage if an atom is still out of place and the cell lies over 0.5 eV above the perfect one. The kick is raised in strides of 20%, or more while no atom gets far, and the first stride that leaves damage is halved. Where an atom first went over 1.8 bonds and came back, at under two thirds of the threshold, the kicks 9.5% on either side are tried too. This ordered crystal stands in for the alloy in chips, which is random.", "limits": "The nuclei are classical and start at rest, with no thermal or zero-point motion, which would blur the threshold. The electrons stay in their lowest state without spin, so excited states and doping play no part. The cell as a whole is neutral, though a vacancy and an interstitial in it can take opposite charges. Damage counts as lasting if it's still there at the end, however small the barrier to its healing, so much of it may not survive at room temperature. A stronger kick doesn't always leave more damage, and a narrow window of damage can be missed between the kicks that were tried, or below them.", "tests_of_the_method": "The cell's size, the friction and the rules for ending a trajectory were tested without DFT, on 180 thresholds in eight classical models of Si, diamond, SiC, GaN, CdTe, quartz and MgO, against longer runs in cells of about 4,000 atoms with no friction, and with the damage relaxed in both. Of the thresholds for any damage, 60% were the same and 86% within 20%, but 8% differed by over a factor of 1.5, and those for a vacancy and an interstitial did about as well. In the same models a search in steps of 9.5% found a lower window of damage in a tenth of the cases, a median 30% lower. The PAW files' errors at short range are from two free atoms' energy in r²SCAN, in VASP at 400 eV, less that with all electrons, in PySCF. Of 24 relaxed vacancy–interstitial pairs that were drawn at random (in Al2O3, AlN, GaAs, Ge, MgO, Si3N4, SiC, SiGe, SiO2), and run for 0.5 ps at about 250 K, 24 lasted. ", "lab_check": "In tetrahedral semiconductors this method passed its check against measurements. It sets r²SCAN's least threshold for a vacancy and an interstitial, over 10 to 16 directions, against one study's least threshold for each atom, as measured by irradiation with electrons: Si in Si, 10.4 against 12.9 eV (−19%, Loferski and Rappaport, Phys. Rev. 111, 432 (1958)); Ge in Ge, 9.52 against 14.5 eV (−34%, Loferski and Rappaport, Phys. Rev. 111, 432 (1958)); C in diamond, 31.1 against 35 eV (−11%, Phys. Rev. B 14, 3690 (1976)); C in SiC (3C), 18 against 21 eV (−14%, Limoge, C. R. Physique 9, 370 (2008)); As in GaAs, 10.4 against 10 eV (+4%, Barry et al., IEEE Trans. Nucl. Sci. 37, 1726 (1990)); P in InP, 10.4 against 8 eV (+30%, Massarani and Bourgoin, Phys. Rev. B 34, 2470 (1986)); Ga in GaN, 23.7 against 19 eV (+25%, IEEE Trans. Nucl. Sci. (2002)). The median error is 19%, against a pass mark of 25%. Of the 13 pairs whose measured values differ by a factor of 1.5 or more, 11 are in the right order, against a mark of 80%, and the error in their log ratios is 32% of those ratios' size, against a mark of 50%. Our rule for an empty site was changed after InP's first results had been seen. That is 7 of the 14 atoms that were planned, and the rest were left out for their cost and their little use in chips. Indium in InP wasn't among them, as its two measurements disagree (3 to 4 eV, and 6.7), but our 10.4 eV is at least 55% over both, and with 6.7 the pairs' order would just miss its mark. Our damage may be among any element and has to last only a picosecond or less, whereas a measurement is put down to one element, and sees only defects that last far longer.", "crystal_in_r²SCAN": {"name": "SiGe (zinc blende structure)", "axes_in_which_directions_are_indexed_Å": {"a": [5.553, 0.0, 0.0], "b": [0.0, 5.553, 0.0], "c": [0.0, 0.0, 5.553]}, "volume_per_atom_Å³": 21.41, "masses_Da": {"Si": 28.08, "Ge": 72.63}, "shortest_distance_between_the_supercell's_images_Å": 16.2, "the_struck_atom's_bonds_Å": {"Ge": [2.4, 2.4, 2.4, 2.4]}, "the_struck_atom's_Bader_charge": 0.37, "mean_Bader_charges": {"Si": 0.37, "Ge": -0.37}}, "direction": {"name": "random direction 2, along [−1 0.15 0.55], 46° from pointing at a bonded neighbour", "unit_vector": [-0.869, 0.134, 0.476], "atoms_near_its_line": [{"element": "Ge", "ahead_Å": 0.73, "aside_Å": 2.29}, {"element": "Ge", "ahead_Å": 1.68, "aside_Å": 1.72}, {"element": "Si", "ahead_Å": 3.73, "aside_Å": 1.21}, {"element": "Ge", "ahead_Å": 4.47, "aside_Å": 1.12}]}, "threshold_displacement_energy_in_r²SCAN": {"for_any_lasting_damage": {"eV": 28.4, "between_eV": [27.1, 29.7]}, "for_a_vacancy_and_an_interstitial": {"eV": 59.0, "between_eV": [56.3, 61.6]}, "about": "Each is the middle of the two kicks that it lies between. The second needs an empty site: one that is left over when as many sites as possible are each given an atom of their own, within 0.8 of their shortest bond, or 0.65 for an atom of another element that has a nearer site. The second is usually sought up to three times the first, or 153 eV. The first also counts switched bonds and swapped atoms, if they cost over 0.5 eV. Either counts damage among any of the crystal's elements, and not only the struck one."}, "kicks_tried_in_r²SCAN": [{"kick_eV": 6.91, "outcome": "no damage: the crystal healed", "farthest_move_of_the_struck_atom_Å": 2.2, "most_kinetic_energy_of_another_atom_eV": 2.0, "fs": 199, "steps": 56, "drift_in_energy_as_percent_of_the_kick": 0.1}, {"kick_eV": 8.29, "outcome": "no damage: the crystal healed", "farthest_move_of_the_struck_atom_Å": 2.56, "most_kinetic_energy_of_another_atom_eV": 2.4, "fs": 254, "steps": 70, "drift_in_energy_as_percent_of_the_kick": 0.7}, {"kick_eV": 9.95, "outcome": "no damage: the crystal healed", "farthest_move_of_the_struck_atom_Å": 2.92, "most_kinetic_energy_of_another_atom_eV": 2.5, "fs": 269, "steps": 77, "drift_in_energy_as_percent_of_the_kick": 0.2}, {"kick_eV": 11.9, "outcome": "no damage: the crystal healed", "farthest_move_of_the_struck_atom_Å": 3.2, "most_kinetic_energy_of_another_atom_eV": 1.7, "fs": 267, "steps": 82, "drift_in_energy_as_percent_of_the_kick": 0.2}, {"kick_eV": 14.3, "outcome": "no damage: the crystal healed", "farthest_move_of_the_struck_atom_Å": 3.38, "most_kinetic_energy_of_another_atom_eV": 1.8, "fs": 319, "steps": 98, "drift_in_energy_as_percent_of_the_kick": 0.1}, {"kick_eV": 17.2, "outcome": "no damage: the crystal healed", "farthest_move_of_the_struck_atom_Å": 3.48, "most_kinetic_energy_of_another_atom_eV": 2.8, "fs": 331, "steps": 104, "drift_in_energy_as_percent_of_the_kick": -0.2}, {"kick_eV": 20.6, "outcome": "no damage: the crystal healed", "farthest_move_of_the_struck_atom_Å": 3.5, "most_kinetic_energy_of_another_atom_eV": 4.4, "fs": 356, "steps": 103, "drift_in_energy_as_percent_of_the_kick": -0.3}, {"kick_eV": 24.8, "outcome": "no damage: the crystal healed", "farthest_move_of_the_struck_atom_Å": 3.44, "most_kinetic_energy_of_another_atom_eV": 7.1, "fs": 739, "steps": 201, "drift_in_energy_as_percent_of_the_kick": -0.1}, {"kick_eV": 27.1, "outcome": "no damage: the crystal healed", "farthest_move_of_the_struck_atom_Å": 3.4, "most_kinetic_energy_of_another_atom_eV": 8.6, "fs": 536, "steps": 167, "drift_in_energy_as_percent_of_the_kick": -0.3}, {"kick_eV": 29.7, "outcome": "damage with no empty site (atoms between sites or sharing one: 1 Ge and 1 Si; atoms on another element's site: 1 Ge and 1 Si)", "farthest_move_of_the_struck_atom_Å": 3.35, "most_kinetic_energy_of_another_atom_eV": 10.4, "fs": 1682, "steps": 389, "drift_in_energy_as_percent_of_the_kick": -0.3}, {"kick_eV": 35.7, "outcome": "no damage: the crystal healed", "farthest_move_of_the_struck_atom_Å": 3.41, "most_kinetic_energy_of_another_atom_eV": 14.6, "fs": 1030, "steps": 279, "drift_in_energy_as_percent_of_the_kick": -0.2}, {"kick_eV": 42.8, "outcome": "no damage: the crystal healed", "farthest_move_of_the_struck_atom_Å": 3.48, "most_kinetic_energy_of_another_atom_eV": 19.7, "fs": 1075, "steps": 293, "drift_in_energy_as_percent_of_the_kick": 0.0}, {"kick_eV": 51.4, "outcome": "not counted as damage, for its low energy, though 1 Ge and 1 Si stayed out of place", "farthest_move_of_the_struck_atom_Å": 3.56, "most_kinetic_energy_of_another_atom_eV": 25.8, "fs": 1230, "steps": 349, "drift_in_energy_as_percent_of_the_kick": -0.3}, {"kick_eV": 56.3, "outcome": "not counted as damage, for its low energy, though 1 Ge and 1 Si stayed out of place", "farthest_move_of_the_struck_atom_Å": 3.61, "most_kinetic_energy_of_another_atom_eV": 29.1, "fs": 1415, "steps": 385, "drift_in_energy_as_percent_of_the_kick": -1.7}, {"kick_eV": 61.6, "outcome": "damage (empty sites: 1 Ge; atoms between sites or sharing one: 1 Ge and 1 Si; atoms on another element's site: 1 Ge)", "farthest_move_of_the_struck_atom_Å": 3.66, "most_kinetic_energy_of_another_atom_eV": 32.4, "fs": 1036, "steps": 312, "drift_in_energy_as_percent_of_the_kick": -0.2}], "course_of_the_weakest_damaging_kick_in_r²SCAN": {"kick_eV": 29.7, "columns": ["fs", "the struck atom's distance from its site, Å", "its kinetic energy, eV", "the cell's potential energy, eV"], "rows": [[3.97, 0.56, 27.9, 1.81], [4.78, 0.67, 27.18, 2.51], [7.29, 1.01, 24.81, 4.81], [10.8, 1.45, 22.81, 6.42], [16.22, 2.11, 22.19, 6.38], [25.18, 3.08, 10.72, 16.39], [37.41, 3.34, 6.24, 10.26], [56.52, 3.35, 2.17, 15.73], [82.46, 3.16, 0.44, 18.23], [125.42, 2.48, 0.24, 23.75], [185.04, 2.33, 0.59, 22.45], [279.22, 2.03, 0.36, 17.8], [413.19, 1.38, 0.4, 17.42], [618.84, 2.5, 0.19, 14.82], [929.35, 2.97, 0.37, 12.66], [1396.23, 1.62, 0.11, 8.22]], "highest_potential_energy": {"eV": 23.75, "as_percent_of_the_kick": 80, "fs": 130.4, "the_struck_atom's_distance_from_its_site_Å": 2.42}, "most_kinetic_energy_of_another_atom": {"element": "Ge", "eV": 10.39, "fs": 37.4}, "closest_approaches_Å": {"Ge–Ge": 2.08, "Ge–Si": 1.54, "Si–Si": 1.92}, "error_of_the_PAW_files_for_two_free_atoms_that_close_as_percent_of_the_kick": {"Ge–Ge": 0.0, "Ge–Si": 0.6}}, "what_it_leaves_in_r²SCAN": {"kick_eV": 29.7, "the_struck_atom_ends": "between sites, 1.3 Å from its start", "empty_sites": [], "atoms_out_of_place": 4, "those_atoms": [{"atom": "another Si (number 18)", "moved_Å": 2.42, "nearest_site": "Ge", "from_that_site_Å": 0.06, "neighbours_Å": [["Si", 2.35], ["Si", 2.37], ["Si", 2.37], ["Ge", 2.41]]}, {"atom": "another Ge (number 79)", "moved_Å": 2.38, "nearest_site": "Si", "from_that_site_Å": 0.04, "neighbours_Å": [["Si", 2.41], ["Ge", 2.44], ["Ge", 2.44], ["Ge", 2.45]]}, {"atom": "the struck Si (number 0)", "moved_Å": 1.3, "nearest_site": "Si", "from_that_site_Å": 1.3, "neighbours_Å": [["Ge", 2.28], ["Ge", 2.43], ["Ge", 2.43], ["Si", 2.46]]}, {"atom": "another Ge (number 59)", "moved_Å": 1.19, "nearest_site": "Ge", "from_that_site_Å": 1.19, "neighbours_Å": [["Si", 2.28], ["Si", 2.41], ["Si", 2.42], ["Ge", 2.62]]}], "atoms_that_took_a_like_atom's_site": 1, "stored_as_percent_of_the_kick": 10}, "energies_by_method": {"about": "Single points in VASP, without spin, on the r²SCAN structures from the kick of 29.7 eV, each less the perfect cell's energy in the same method. They show how far the methods agree on the energies behind the threshold, and aren't thresholds themselves.", "potential_energy_of_its_highest_frame": {"r²SCAN": {"eV": 23.75}, "PBEsol": {"eV": 20.21, "percent_over_r²SCAN": -14.9}, "RPBE": {"eV": 21.57, "percent_over_r²SCAN": -9.2}, "HSE06": {"eV": 24.23, "percent_over_r²SCAN": 2.0}, "with_other_settings": {"r²SCAN on four k-points": {"eV": 23.57, "percent_over_r²SCAN": -0.8}}, "the_methods_agree_on_its_sign": true}, "spin": "In r²SCAN, a start from parallel moments on the atoms around the damage finds no lower state with spin."}, "projectiles_from_r²SCAN's_threshold_for_any_damage": {"about": "The least energy with which each could hand a free atom of this element 28.4 eV, in one head-on collision. These aren't a real ion's thresholds: it loses energy on its way in and pushes on several atoms at once, but in a compound can hand on more by way of another element's atom.", "ions_eV": {"H": 212.0, "He": 65.0, "B": 35.4, "F": 29.5, "Ar": 29.3, "As": 35.8, "Xe": 48.9}, "electron_keV": 284.0}, "doubts": ["Some of these results are doubtful; see the notes after them."], "structures": {"about": "Lengths are in Å, positions are Cartesian, and atoms are counted from 0.", "primitive_cell": {"symbols": ["Si", "Ge"], "cell": [[0.0, 2.7765, 2.7765], [2.7765, 0.0, 2.7765], [2.7765, 2.7765, 0.0]], "positions": [[5.5531, 2.7765, 2.7765], [1.3883, 1.3883, 1.3883]]}, "struck_atom_of_the_primitive_cell": 0, "supercell_in_primitive_vectors": [[-5, 2, 2], [-2, 5, -1], [2, 1, -5]], "struck_atom_of_the_supercell": {"number": 0, "starts_at": [19.436, -8.33, 0.0]}, "supercell_after_the_kick_of_29.7_eV": {"symbols": ["Si", "Ge", "Si", "Ge", "Si", "Ge", "Si", "Ge", "Si", "Ge", "Si", "Ge", "Si", "Ge", "Si", "Ge", "Si", "Ge", "Si", "Ge", "Si", "Ge", "Si", "Ge", "Si", "Ge", "Si", "Ge", "Si", "Ge", "Si", "Ge", "Si", "Ge", "Si", "Ge", "Si", "Ge", "Si", "Ge", "Si", "Ge", "Si", "Ge", "Si", "Ge", "Si", "Ge", "Si", "Ge", "Si", "Ge", "Si", "Ge", "Si", "Ge", "Si", "Ge", "Si", "Ge", "Si", "Ge", "Si", "Ge", "Si", "Ge", "Si", "Ge", "Si", "Ge", "Si", "Ge", "Si", "Ge", "Si", "Ge", "Si", "Ge", "Si", "Ge", "Si", "Ge", "Si", "Ge", "Si", "Ge", "Si", "Ge", "Si", "Ge", "Si", "Ge", "Si", "Ge", "Si", "Ge", "Si", "Ge", "Si", "Ge", "Si", "Ge", "Si", "Ge", "Si", "Ge", "Si", "Ge", "Si", "Ge", "Si", "Ge", "Si", "Ge", "Si", "Ge", "Si", "Ge", "Si", "Ge", "Si", "Ge", "Si", "Ge", "Si", "Ge", "Si", "Ge", "Si", "Ge", "Si", "Ge", "Si", "Ge", "Si", "Ge", "Si", "Ge", "Si", "Ge", "Si", "Ge", "Si", "Ge"], "cell": [[11.1062, -8.3296, -8.3296], [11.1062, -8.3296, 8.3296], [-11.1062, -8.3296, 8.3296]], "positions": [[18.99, -7.47, 0.86], [15.27, -9.72, -1.39], [19.43, -11.06, 2.76], [15.28, -12.45, 1.38], [19.43, -13.87, 5.54], [15.33, -15.27, 4.12], [22.21, -11.08, 5.54], [18.05, -12.48, 4.14], [19.44, -16.68, 8.31], [15.3, -18.06, 6.93], [13.84, -5.55, -2.79], [9.71, -6.94, -4.17], [16.49, -8.32, 2.87], [9.69, -9.77, -1.45], [16.49, -5.46, 0.01], [12.45, -6.94, -1.41], [13.84, -11.12, 2.78], [9.7, -12.5, 1.39], [15.25, -6.9, 1.43], [12.45, -9.75, 1.39], [13.99, -13.85, 5.49], [9.73, -15.29, 4.2], [16.67, -11.09, 5.54], [12.49, -12.51, 4.18], [19.42, -8.31, 5.53], [15.16, -9.74, 4.22], [13.93, -16.67, 8.32], [10.03, -17.91, 7.08], [16.69, -13.87, 8.35], [12.65, -15.26, 6.83], [19.45, -11.1, 8.33], [15.32, -12.48, 6.94], [13.99, -19.5, 11.14], [9.73, -20.79, 9.7], [11.09, -5.55, -0.01], [6.95, -6.93, -1.38], [8.32, -11.12, 2.79], [4.22, -12.54, 1.4], [11.09, -8.34, 2.78], [6.95, -9.71, 1.4], [13.87, -5.56, 2.77], [9.71, -6.93, 1.4], [8.32, -13.9, 5.6], [4.17, -15.28, 4.2], [11.1, -11.12, 5.58], [6.94, -12.52, 4.19], [13.83, -8.33, 5.6], [9.71, -9.73, 4.18], [16.59, -5.54, 5.62], [12.48, -6.95, 4.16], [11.17, -14.0, 8.21], [6.89, -15.15, 7.08], [13.88, -11.14, 8.34], [9.72, -12.53, 6.96], [16.67, -8.36, 8.33], [12.47, -9.73, 6.98], [11.17, -16.78, 10.99], [6.88, -17.91, 9.84], [13.9, -13.89, 11.09], [10.13, -16.06, 8.93], [5.58, -8.31, 2.79], [1.55, -9.83, 1.4], [8.35, -5.51, 2.82], [4.19, -6.94, 1.38], [11.12, -2.78, 2.78], [6.96, -4.14, 1.41], [5.56, -11.12, 5.57], [1.38, -12.48, 4.15], [8.34, -8.33, 5.57], [4.21, -9.71, 4.18], [11.12, -5.56, 5.55], [6.96, -6.91, 4.19], [8.32, -11.13, 8.35], [4.05, -12.44, 6.91], [11.09, -8.34, 8.36], [6.96, -9.73, 6.94], [13.9, -5.59, 8.37], [9.73, -6.94, 6.95], [7.98, -14.06, 10.93], [2.77, -16.64, 8.36], [11.07, -11.19, 11.06], [6.79, -12.41, 9.7], [13.88, -8.35, 11.13], [9.7, -9.74, 9.72], [11.07, -13.92, 13.8], [6.79, -15.28, 12.58], [5.58, -2.76, 2.83], [1.37, -4.25, 1.36], [8.35, -0.01, 2.8], [4.17, -1.41, 1.41], [2.77, -8.32, 5.52], [-1.38, -9.7, 4.13], [5.58, -5.5, 5.57], [1.37, -6.97, 4.08], [8.41, -2.61, 5.72], [4.17, -4.16, 4.17], [2.72, -11.06, 8.33], [-1.39, -12.48, 6.93], [5.56, -8.32, 8.3], [1.36, -9.67, 6.93], [8.35, -5.54, 8.32], [4.17, -6.92, 6.92], [11.24, -2.85, 8.34], [6.98, -4.09, 6.98], [5.49, -11.04, 11.12], [1.38, -12.5, 9.71], [8.32, -8.33, 11.1], [4.14, -9.68, 9.68], [11.09, -5.54, 11.11], [6.96, -6.94, 9.69], [8.32, -11.21, 13.79], [4.15, -12.49, 12.5], [11.09, -8.36, 13.86], [6.94, -9.72, 12.49], [8.32, -13.89, 16.66], [4.14, -15.31, 15.31], [5.58, 2.73, 2.79], [1.38, 1.38, 1.42], [2.77, -2.78, 5.54], [-1.48, -4.36, 3.97], [5.58, 0.03, 5.64], [1.35, -1.44, 4.14], [-0.01, -8.3, 8.32], [-4.15, -9.72, 6.93], [2.77, -5.53, 8.31], [-1.4, -6.93, 6.92], [5.58, -2.69, 8.36], [1.36, -4.18, 6.89], [2.8, -8.29, 11.07], [-1.37, -9.71, 9.72], [5.58, -5.54, 11.06], [1.38, -6.91, 9.71], [2.79, -11.11, 13.88], [-1.37, -12.41, 12.58], [5.58, -8.32, 13.88], [1.45, -9.73, 12.43], [5.57, -11.1, 16.67], [1.46, -12.56, 15.26], [-0.02, -2.8, 8.3], [-4.17, -4.17, 6.95], [-0.02, -5.55, 11.12], [-4.15, -6.98, 9.72], [0.14, -8.32, 13.81], [-4.13, -9.68, 12.57]]}}, "notes_on_the_results": {"doubts": ["At 61.6 eV the interstitial went so far that it ends nearer a periodic image of its vacancy than the vacancy itself.", "The damage at 29.7 eV lies in a narrow window, since the next stronger kick that was tried, 35.7 eV, left none."]}, "run_times": ["r²SCAN relaxation of the crystal's own cell in VASP (2 atoms): 33 s on 16 vCPUs (AMD EPYC).", "r²SCAN relaxation in VASP (144 atoms): 229 s on 32 vCPUs (AMD EPYC).", "a leg of a r²SCAN trajectory in VASP, 35 runs (144 atoms): 292 to 3,708 s each on 32 vCPUs (AMD EPYC, Intel Xeon).", "r²SCAN relaxation after a trajectory, in VASP, 4 runs (144 atoms): 244 to 2,034 s each on 32 vCPUs (AMD EPYC, Intel Xeon).", "single points in VASP (r²SCAN, PBEsol, RPBE), 3 runs (144 atoms): 100 to 311 s each on 32 vCPUs (AMD EPYC, Intel Xeon).", "single point in VASP (r²SCAN), 4 runs (144 atoms): 163 to 242 s each on 32 vCPUs (AMD EPYC, Intel Xeon).", "single points in VASP (r²SCAN, HSE06), 3 runs (144 atoms): 1,211 to 2,035 s each on 32 vCPUs (AMD EPYC).", "r²SCAN single point in VASP, with Bader's charges by critic2 (144 atoms): 173 s on 32 vCPUs (AMD EPYC)."]}